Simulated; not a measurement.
{"formula": "RbCdSb", "space_group": "P6_3/mmc", "property": "band gap", "method": {"name": "HSE06, without phonons or spin–orbit coupling, but for the values that name the coupling", "program": "dft", "known_error": "In our tests on 27 semiconductors to which it gave under 1 eV, HSE06 missed the measured gap by 0.2 eV on average."}, "notes": ["The change that spin–orbit coupling makes to the gap is from HSE06 made self-consistent with it.", "In our tests on 16 gaps under 4 eV, HSE06 with the coupling was 0.2 eV narrower than measured on average, and it can be 1 eV narrower in an ionic crystal.", "The remaining notes are on the crystal's structure and ground state.", "The ground state's two gaps alone don't show whether spin–orbit coupling has inverted the bands."], "caution": "The crystal's structure or ground state is in some doubt; see the notes after the results.", "values": {"band_gap_eV": 0.75, "gap_type": "direct", "valence_top_at": "Γ", "conduction_bottom_at": "Γ", "least_direct_gap_eV": 0.75, "band_gap_with_spin_orbit_eV": 0.53, "least_direct_gap_with_spin_orbit_eV": 0.53}, "structure": {"cell": {"a": 4.831, "c": 10.785}, "sites": [["Rb", "2a", 0, 0, 0], ["Cd", "2c", "1/3", "2/3", 0.25], ["Sb", "2d", "1/3", "2/3", 0.75]], "relaxed_in": "r²SCAN+rVV10", "starting_structure": "a calculated one from the Open Quantum Materials Database"}, "ground_state": {"method": "r²SCAN+rVV10", "program": "dft", "energy_above_hull_meV_per_atom": 13, "band_gap_eV": 0.48, "band_gap_with_spin_orbit_eV": 0.29, "magnetic_order": "none"}, "notes_on_the_results": {"notes": ["The remaining notes are on the crystal's structure and ground state.", "The crystal lies 13 meV per atom above another structure of this formula, one built by analogy with a form of KCdSb, in space group P4/nmm."]}, "run_times": {"this_property": ["HSE06 single point with band energies (6 atoms, 108 k-points, bands at 3 k-points): 52 s on 16 vCPUs (Intel Xeon).", "HSE06+SOC single point (6 atoms, 108 k-points): 3.1 min on 16 vCPUs (Intel Xeon).", "HSE06+SOC single point with band energies (6 atoms, 108 k-points, bands at 3 k-points): 2.2 min on 32 vCPUs (Intel Xeon).", "Together these used 2.2 vCPU-hours."]}}